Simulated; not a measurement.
{"capacitor": "A film of wurtzite AlN (0001), 8 cation planes thick, at the polar bulk's lattice, between SrO-ended SrNbO₃(001) electrodes", "model": "It's a periodic stack at 0 K, which starts as one domain with abrupt, coherent interfaces, though the search may move their outermost anions. One slab of the electrode joins the film's top to the next image's bottom, which shorts the capacitor. The cell's area is 74.9 Å², each plane has 9 of the film's cations, and the electrodes are strained onto it. Unless a change is named, the film starts stoichiometric, in whole bilayers. Polarisation is counted from the flat, layered form's, so it points to the metal-polar face.", "method": "Plane-wave PAW DFT in VASP 6.6.1 at 520 eV, with 3 irreducible k-points, Gaussian smearing of 0.15 eV and no spin. For each face the learned potential PET-MAD proposed structures, from a basin-hopping search of the registry and the outermost atoms' places, at one orientation of the electrode. The whole stack's atoms and its third cell vector were then relaxed in r²SCAN+rVV10, with PET-MAD proposing the steps. Every other method is a single point on that structure. A barrier is the distance from the Fermi level to the film's band edge, extrapolated to its outermost cations along the straight line of the electrostatic potential at its middle's atoms, whose slope is the field. In a polar (001) fluorite that line is fitted with a tail from each face, which falls to 31% a plane, so its field is the one that the middle would have without the faces' distortions. r²SCAN+rVV10's edges are those of a crystal that repeats the film's middle, on a Γ-centred mesh and without spin–orbit coupling. Each other method's edges are those, moved by its difference from r²SCAN+rVV10 in the bulk. r²SCAN+rVV10, PBEsol, LDA and RPBE, whose gaps are too small, are each self-consistent in the whole stack, as is TASK, whose gap is wider. The values with HSE06's edges keep r²SCAN+rVV10's potential and Fermi level in the stack. The polarisation is the Berry phase of the crystal that repeats the middle, and the displacement field adds the electrons' response to the film's field, by PBEsol's optical permittivity. A layer's offset is null where it lacks a fifth or more of the bulk's anions. A contact is a pair within 1.2 times the sum of its covalent radii, and isn't a bond where anions lie between two metals.", "known_errors": "These ideal interfaces miss our marks against measured ones, which are rough, oxidised and full of defects. Our 52 barriers with HSE06's edges are a mean of 0.6 eV (28%) off, counting three that we couldn't calculate as wholly wrong, and their changes between electrodes 0.47 eV (94%), with 71% of signs right. In GaN the Fermi level always came out too near the valence band, by up to 1.2 eV. In our own tests, HSE06 in the whole stack differed from its edges alone by a mean of 0.15 eV, and by up to 0.7 (25%). An electrode twice as thick moved two stacks' barriers by up to 0.07 eV (3%), and Quantum ESPRESSO matched VASP's PBEsol barriers to a mean of 0.01 eV (under 1%). The barriers' changes on switching also miss our mark. Eight are a mean of 0.7 eV (130%) from measured ones, which is worse than guessing no change. SrRuO₃'s screening length on BaTiO₃ is 2.1 and 3.4 times two measured ones. An electrode twice as thick moved two stacks' changes by 0.05 eV (14 and 10%). Faces of nearly the same energy can have very different barriers, and the search can miss a lower one. Between HfO₂, Hf₀.₅Zr₀.₅O₂ and ZrO₂ on one electrode, beyond the usual shift between those films, 30% of the barriers differed by over 0.25 eV (14% of their mean), and the worst by 2.5 eV, which can reverse the change on switching. So such a difference may come from the face that was found, and not from the film or electrode.", "numerical_checks": "The relaxation took 7 DFT points, and left a largest force of 0.026 eV/Å. A single point with spin ended with moments of up to 0.39 µB, on Nb, and an energy 0.961 eV a cell lower. A finer k-mesh moves PBEsol's barriers by up to 0.077 eV (1.8% of its gap), and the voltage across the film from -2.856 to -2.923 V (by 2%). Spin moves r²SCAN+rVV10's barriers by up to 0.275 eV (5.6% of its gap), and the voltage across the film from -3.147 to -3.365 V (by 7%).", "doubts": ["The electrode is strained by up to 5.7%."], "the_film's_bulk": {"lattice": "stress-free", "atoms_in_its_cell": 4, "that_cell's_r²SCAN+rVV10_edges_A": [3.101, 3.101, 4.968], "angles_deg": [90.0, 90.0, 120.0], "gaps_eV": {"r²SCAN+rVV10": 4.93, "PBEsol": 4.22, "LDA": 4.32, "RPBE": 4.34, "TASK": 6.01, "HSE06": 5.67}, "the_polar_phase's_r²SCAN+rVV10_polarisation_across_the_film_uC_per_cm2": 135.2, "its_PBEsol_optical_permittivity": 4.7}, "the_electrodes": {"crystal": "cubic perovskite SrNbO₃", "face": "SrO-ended SrNbO₃(001)", "r²SCAN+rVV10_bulk_a_b_c_A": [4.026, 4.026, 4.026], "principal_strains_to_fit_the_film_percent": [-2.0, -5.7], "atomic_planes": 7, "atoms_in_its_first_plane": {"O": 5, "Sr": 5}}, "on_switching": {"about": "The downward state is the upward one inverted. Each polarity has its own lowest interfaces, so these include any change in their bonding or registry, which a real electrode may not follow. The effective screening length is ε₀ times the barrier's change over the displacement field's, and is negative where that bonding outweighs the imperfect screening.", "either_electrode": {"electron_barrier_with_the_polarisation_pointing_away_less_towards_it_eV": {"r²SCAN+rVV10": 3.15, "PBEsol": 2.86, "LDA": 2.93, "RPBE": 2.88, "TASK": 3.47, "the_methods_agree_in_sign": "yes", "PBEsol_on_a_finer_k-mesh": 2.92, "r²SCAN+rVV10_with_spin": 3.37}, "r²SCAN+rVV10_effective_screening_length_A": 0.119}}, "polarised_upwards": {"outcome": "It stays polar, with 92% of the bulk's polarisation across its middle.", "between_the_outermost_cation_planes_A": 17.18, "barriers_at_the_bottom_and_top_eV": {"HSE06's edges on r²SCAN+rVV10's line-up": {"for_electrons": [3.98, 0.83], "for_holes": [1.59, 4.73]}, "r²SCAN+rVV10": {"for_electrons": [3.88, 0.74], "for_holes": [0.94, 4.09]}, "PBEsol": {"for_electrons": [3.31, 0.45], "for_holes": [0.81, 3.66]}, "LDA": {"for_electrons": [3.45, 0.52], "for_holes": [0.77, 3.69]}, "RPBE": {"for_electrons": [3.4, 0.52], "for_holes": [0.83, 3.71]}, "TASK": {"for_electrons": [4.76, 1.29], "for_holes": [1.14, 4.62]}, "PBEsol_on_a_finer_k-mesh": {"for_electrons": [3.39, 0.46], "for_holes": [0.73, 3.65]}, "r²SCAN+rVV10_with_spin": {"for_electrons": [3.83, 0.46], "for_holes": [1.0, 4.36]}}, "upward_field_in_the_film_MV_per_cm": {"r²SCAN+rVV10": -18.3, "PBEsol": -16.6, "LDA": -17.0, "RPBE": -16.8, "TASK": -20.2}, "r²SCAN+rVV10_in_the_middle": {"upward_polarisation_of_its_structure_at_no_field_uC_per_cm2": 125.0, "upward_displacement_field_uC_per_cm2": 117.4, "strain_across_the_film_percent": -0.9}, "r²SCAN+rVV10_cation_planes_from_the_bottom": {"height_A": [0.0, 2.45, 4.92, 7.38, 9.84, 12.3, 14.77, 17.18], "cations'_offset_above_their_layer's_anions_A": [0.59, 0.53, 0.53, 0.53, 0.53, 0.53, 0.54, 0.49], "that_offset_in_the_bulk_A": [0.59, 0.59, 0.59, 0.59, 0.59, 0.59, 0.59, 0.59], "states_at_the_Fermi_level_per_eV_and_cation": [1.5e-05, 3.2e-06, 5.4e-06, 2.9e-05, 0.00032, 0.0015, 0.018, 0.16], "cations'_mean_Bader_charge_e": [2.38, 2.4, 2.4, 2.4, 2.4, 2.4, 2.39, 2.25]}, "r²SCAN+rVV10_interfaces": {"bottom": {"outermost_cations_to_the_electrode's_first_plane_A": 3.07, "that_plane's_buckling_A": 1.05, "outermost_non-metals'_heights_beyond_those_cations_A": {"N": [0.5, 0.53, 0.54, 0.58, 0.63, 0.63, 0.63, 0.65, 0.65]}, "contacts_from_the_film_to_the_electrode": [{"pair": "N–Sr", "per_nm2": 17.3, "shortest_and_mean_A": [2.47, 2.64]}, {"pair": "Al–Sr", "per_nm2": 20.0, "shortest_and_mean_A": [2.82, 3.24]}], "Bader_charge_of_the_electrode's_nearer_half_e_per_nm2": 4.75, "outermost_non-metals'_mean_Bader_charges_e": {"N": -2.31}, "search": "Of 192 structures relaxed on PET-MAD, no other was distinct and low enough to try in DFT."}, "top": {"outermost_cations_to_the_electrode's_first_plane_A": 2.4, "that_plane's_buckling_A": 1.14, "outermost_non-metals'_heights_beyond_those_cations_A": {"N": [-0.63, -0.62, -0.57, -0.56, -0.45, -0.44, -0.41, -0.41, -0.32]}, "contacts_from_the_film_to_the_electrode": [{"pair": "Al–O", "per_nm2": 6.7, "shortest_and_mean_A": [1.74, 1.76]}, {"pair": "Al–Sr", "per_nm2": 20.0, "shortest_and_mean_A": [3.1, 3.4]}], "Bader_charge_of_the_electrode's_nearer_half_e_per_nm2": -3.48, "outermost_non-metals'_mean_Bader_charges_e": {"N": -2.4}, "search": "Of 192 structures relaxed on PET-MAD, no other was distinct and low enough to try in DFT."}}, "r²SCAN+rVV10_structure": {"formula": "N72Al72O50Sr20Nb15", "cell_A": [[0.0, 5.371, 0.0], [-13.953, 2.685, 0.0], [-2.698, -1.289, 35.667]], "only_these_atoms_are_printed": "those from 0.7 Å inside the outermost cations' planes to 3.7 Å outside", "atoms_x_y_z_A": "O -13.52 7.44 -3.58; O -11.21 4.87 -3.57; O -5.38 4.80 -3.53; O -7.93 2.04 -3.49; O -2.54 2.12 -3.47; Sr -10.94 2.12 -2.67; Sr -5.32 2.02 -2.64; Sr -2.25 4.69 -2.62; Sr -13.68 4.62 -2.58; Sr -7.87 4.61 -2.53; N -6.18 3.54 -0.65; N -1.50 0.85 -0.65; N -12.35 3.57 -0.63; N -9.28 3.58 -0.63; N -13.94 6.20 -0.63; N -7.70 6.19 -0.58; N -3.08 3.62 -0.54; N -4.61 0.94 -0.53; N -10.82 6.32 -0.50; Al -7.73 2.62 -0.06; Al -13.90 8.00 -0.06; Al -1.55 2.65 -0.04; Al -6.13 5.34 -0.02; Al -12.34 5.37 -0.01; Al -9.30 5.37 0.00; Al -3.08 5.41 0.05; Al -4.61 2.73 0.06; Al -10.81 2.74 0.08; Al -7.69 6.28 16.52; Al -13.94 6.28 16.53; N -7.73 2.72 16.55; N -13.91 2.72 16.55; N -1.54 2.66 16.61; N -6.14 5.34 16.62; N -4.58 2.66 16.73; N -3.10 5.34 16.73; N -9.29 5.40 16.76; N -12.35 5.40 16.77; N -10.82 2.73 16.85; Al -1.51 0.87 17.20; Al -6.18 3.55 17.22; Al -9.17 3.59 17.38; Al -12.47 3.58 17.39; Al -3.01 3.55 17.41; Al -4.67 6.24 17.41; Al -10.82 6.31 17.52; O -8.79 3.50 19.07; O -12.85 3.48 19.09; O -2.81 3.54 19.15; O -4.83 6.21 19.16; O -10.82 6.25 19.34; Sr -8.22 6.42 19.81; Sr -13.39 6.43 19.83; Sr -4.98 3.13 20.04; Sr -2.65 5.81 20.05; Sr -10.81 3.69 20.21; O -6.64 4.79 20.75; O -1.01 2.12 20.76"}}, "notes_on_the_results": {"doubts": ["In this stack, the bottom electrode's plane 1, counted from the film, rearranged, with atoms 0.5 Å (rms) from its crystal's sites.", "In this stack, the top electrode's planes 1 and 2, counted from the film, rearranged, with atoms up to 0.6 Å (rms) from its crystal's sites.", "In this stack, spin moves r²SCAN+rVV10's barriers by up to 0.275 eV (5.6% of its gap), and the voltage across the film from -3.147 to -3.365 V (by 7%)."]}, "run_times": ["r²SCAN+rVV10 relaxation of the film's bulk crystal in VASP (4 atoms): 126 s on 32 vCPUs (AMD EPYC).", "r²SCAN+rVV10, PBEsol, LDA, RPBE, TASK band edges of the film's bulk crystal in VASP (4 atoms): 22 s on 32 vCPUs (AMD EPYC).", "HSE06 band edges of the film's bulk crystal in VASP (4 atoms): 49 s on 32 vCPUs (AMD EPYC).", "r²SCAN+rVV10 Berry phases and PBEsol optical permittivity of the film's bulk crystal in VASP (4 atoms): 206 s on 32 vCPUs (Intel Xeon).", "r²SCAN+rVV10 relaxation of an electrode's bulk crystal in VASP (5 atoms): 493 s on 16 vCPUs (AMD EPYC).", "search for an interface's structure with the learned potential PET-MAD, 2 runs (157 atoms): 1,049 to 1,168 s each on 32 vCPUs (AMD EPYC).", "first relaxation of a capacitor with the learned potential PET-MAD (229 atoms): 37 s on 8 vCPUs (Intel Xeon).", "r²SCAN+rVV10 relaxation of a capacitor in VASP, with steps from PET-MAD (229 atoms): 12,768 s on 32 vCPUs (Intel Xeon).", "r²SCAN+rVV10 single point of a capacitor in VASP, with Bader charges by critic2 (229 atoms): 3,013 s on 32 vCPUs (AMD EPYC).", "PBEsol, LDA, RPBE single points of a capacitor in VASP (229 atoms): 2,002 s on 32 vCPUs (AMD EPYC).", "PBEsol single point of a capacitor in VASP (229 atoms): 2,301 s on 32 vCPUs (Intel Xeon).", "r²SCAN+rVV10 single point of a capacitor with spin in VASP (229 atoms): 3,616 s on 32 vCPUs (AMD EPYC).", "TASK single point of a capacitor in VASP (229 atoms): 3,086 s on 32 vCPUs (AMD EPYC).", "r²SCAN+rVV10 band edges and Berry phase of a crystal that repeats the film's middle in VASP (4 atoms): 61 s on 32 vCPUs (AMD EPYC)."]}